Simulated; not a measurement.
{"formula": "Y2FeNi", "space_group": "Amm2", "property": "magnetocrystalline anisotropy and orbital moments", "method": {"name": "r²SCAN with spin–orbit coupling, in the projected form, by second variation, summed by tetrahedra", "program": "dft", "known_error": "On 20 ferromagnetic metals in our tests, given their measured structures and orders, it had the measured easy direction for 16 and the anisotropy constant within a factor of two for 10, but another order can reverse its sign. r²SCAN has no unique form for spins that can tilt. On 60 random magnets with small cells, in the DFT code but with smearing, older PAW data and coarser k-meshes, the spin–orbit part in its multicollinear form, which we trust less, differed from the projected form's by a median of 21%, and had the other sign for 6. In the projected form, second variation came within 10% of self-consistent runs for 56 of the 58 of those that had both."}, "notes": ["The anisotropy is for 0 K, and includes the dipolar energy. We haven't tested the orbital moments against measurements.", "An element's sites are numbered as they come in the structure.", "The remaining notes are on the crystal's structure and ground state.", "r²SCAN puts the magnetic metals Cr, Fe and Co too low in energy beside many of their compounds, so one that has been made can seem unstable, most of all where that element is among its competing phases.", "r²SCAN can give a metal moments that are too large, or that the real one lacks, and can choose the wrong order."], "caution": "Some of these results are doubtful; see the notes after them.", "values": {"anisotropy_constant_MJ_per_m3": 0.041, "anisotropy_energy_meV_per_magnetic_atom": 0.022, "easy_axis": "c", "hard_axis": "a", "direction_is_clear_of_the_k_point_error": true, "orbital_moments_μB": {"spins along c": {"Y1": -0.004, "Y2": -0.013, "Fe": 0.051, "Ni": 0.041}, "spins along b": {"Y1": -0.001, "Y2": -0.007, "Fe": 0.046, "Ni": 0.032}}}, "structure": {"cell": {"a": 3.917, "b": 4.09, "c": 10.647}, "sites": [["Y", "2a", 0, 0, 0], ["Y", "2b", 0.5, 0, 0.2902], ["Fe", "2a", 0, 0, 0.7014], ["Ni", "2b", 0.5, 0, 0.5842]], "relaxed_in": "r²SCAN", "starting_structure": "a calculated one from the Alexandria database"}, "ground_state": {"method": "r²SCAN", "program": "dft", "energy_above_hull_meV_per_atom": 85, "magnetic_order": "antiferromagnetic"}, "notes_on_the_results": {"notes": ["In the calculated order, spins are parallel out to 5.66 Å, and opposed in all of the Fe–Fe pairs at 5.70 Å and in all at 6.92 Å. The real crystal's pattern can be another.", "Spin–orbit coupling is added to the collinear state by second variation. In r²SCAN the spin moments within atomic spheres are Y1 ±0.08, Y2 ±0.28, Fe ±2.67, Ni ±0.47 μB. The magnetic atoms are taken to be those of Fe.", "The easiest direction is c. Spins along b cost 0.0218 meV per magnetic atom more, and along a, the hardest, 0.1211. The barrier between the first two is K = 0.041 MJ/m³, to within about 0.009 from the k-points and how they are summed.", "In meV per magnetic atom, the energy along b less that along c is made of +0.0293 from spin–orbit coupling in second variation with smearing, +0.0016 from removing the smearing and −0.0091 from the dipolar fields between the atoms (without a sample's shape). Half the change in each element's spin–orbit energy is Y −0.0260, Fe −0.0954, Ni +0.1465. That splits what two elements cause together equally between them, and would add up to the first part if second order were exact.", "Orbital moments are means over a site's atoms, projected on orthogonalised (Löwdin) atomic orbitals, in second variation, and positive where parallel to the atom's spin.", "The elements' parts nearly cancel, so second variation may be far off a self-consistent result.", "The dipolar part is summed over the spin density of the run without spin–orbit coupling. It leaves out each atom's field on itself, taking an atom to be all the points that lie nearest to it. With touching spheres as the atoms, it would be −0.0099 meV per magnetic atom, in place of −0.0091.", "In its projected form, r²SCAN sees the spin density only along the direction that is being tested, so a tilt of the spins away from that direction has no exchange field.", "The finest k-mesh has 2,592 points. The directions' energies are summed on it by tetrahedra, which have no smearing but converge more slowly with the k-mesh. The density, the spin and orbital moments and the elements' shares have a Gaussian smearing of 0.1 eV. The PAW data and the cutoff, of 561 eV, are the defaults of the DFT code."]}, "run_times": {"this_property": ["r²SCAN single point (8 atoms, 324 k-points, spin-polarised): 38 s on 4 vCPUs (Intel Xeon).", "NumPy and SciPy, dipolar sum over the spin density: 3 s on 4 vCPUs (Intel Xeon).", "r²SCAN single point with force-theorem magnetic anisotropy, continued from the converged state (8 atoms, 324 k-points, 2,592-point k-mesh for the non-self-consistent bands, spin-polarised): 7.9 min on 4 vCPUs (Intel Xeon).", "Together these used 34 vCPU-minutes."]}}